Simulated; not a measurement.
{"formula": "LaRh3Sn2", "space_group": "Imma", "property": "optical response and colour of a metal", "method": {"name": "r²SCAN", "program": "dft", "known_error": "In our tests on 21 metals, its reflectance near 633 nm missed the measured one by 4 percentage points in the median, but by 19 to 28 in copper, TiN and AuAl₂, and in an earlier test by 38 in VN."}, "notes": ["The spectrum is that of independent particles, without local fields or spin–orbit coupling. The free electrons' damping isn't calculated, but taken as 0.1 eV. The transitions between bands are smeared by 0.1 eV, and their lifetimes, which would smooth peaks and dips, are left out.", "A reflectance is a flat surface's at normal incidence, and the colour is that of its mirror reflection in daylight. They and ε are means over polarisations. The film is free-standing and has that mean ε, and the sunlight is AM1.5G. The sphere is far smaller than the wavelength, and a value for a range is a mean over photon energy.", "r²SCAN misplaces the f levels of La, so the transitions from or to them are unreliable.", "The lowest plasmon is taken as the first energy at which ε₁ rises through zero with an ε₂ under 2, or under 5 if that zero is sharp. The strongest peak of energy loss can lie far higher. Over 8 eV ε₁ often grazes zero, so the plasmon can be many eV wide, and another zero could have counted. Its energy hasn't been tested against measurement."], "caution": "The crystal's structure or ground state is in some doubt; see the notes after the results.", "values": {"unscreened_plasma_energy_of_free_electrons_eV": 2.03, "least_unscreened_plasma_energy_over_polarisations_eV": 1.51, "polarisation_of_plasmon_and_onset": "along a", "lowest_plasmon_eV": 13.57, "interband_onset_eV": null, "reflectance_percent": {"450 nm": 42, "550 nm": 48, "633 nm": 58, "650 nm": 59}, "permittivity_at_633_nm": {"ε1": -4.4, "ε2": 18}, "interband_ε2": {"0.5 eV": 74, "0.75 eV": 53, "1 eV": 38, "1.25 eV": 32, "1.5 eV": 25, "2 eV": 17, "3 eV": 12, "5 eV": 7.6}, "plasmonic_quality_−ε1/ε2_at_633_nm": 0.25, "colour_CIELAB": {"L*": 76, "a*": 5, "b*": 8, "C*": 9}, "sunlight_absorbed_by_an_opaque_piece_percent": 45, "daylight_through_a_10_nm_film_percent": 32, "width_of_hyperbolic_range_eV": 0.0, "absorption_of_a_small_sphere_in_water_um2_per_um3": {"400 to 700 nm": 18, "700 to 1350 nm": 4.4}, "mean_interband_ε2_from_800_to_2500_nm": 42}, "structure": {"cell": {"a": 7.944, "b": 10.186, "c": 5.983}, "sites": [["La", "4e", 0, 0.25, 0.6903], ["Rh", "4c", 0.25, 0.25, 0.25], ["Rh", "8f", 0.2788, 0, 0], ["Sn", "8h", 0, 0.083, 0.2048]], "relaxed_in": "r²SCAN", "starting_structure": "a guess, made by putting other elements into another crystal's structure, and relaxing or resizing it with learned potentials"}, "ground_state": {"method": "r²SCAN", "program": "dft", "energy_above_hull_meV_per_atom": 49, "magnetic_order": "none"}, "notes_on_the_results": {"notes": ["The free electrons' plasma energy is 2.03 eV (2.7 along a, 1.7 along b and 1.5 along c). The plasmon is given for light polarised along a, where the crystal conducts best. That polarisation's ε₁ first rises through zero at 0.19 eV, but with an ε₂ of 198 that is too damped to count as a plasmon. The lowest zero that is sharp, or has little loss, is the plasmon at 13.57 eV.", "For light polarised along a, the ε₂ of the transitions between bands is already over 1 at 0.3 eV, the lowest energy that is looked at, so no onset is given. A clear window, in which it stays under 1 just above the plasmon, is looked for only where the plasmon lies under 5 eV.", "At 633 nm, by axis, ε is −12 + 17i along a, −1.9 + 18i along b and 0.82 + 18i along c. Depending on the polarisation, it reflects 68% along a, 54% along b and 52% along c, a contrast of 16 points.", "The absorption of a small sphere of it in water has no strong, clear peak between 0.5 and 5 eV, but rises to 54 μm² per μm³ by 5 eV. The sphere's plasmon needs ε₁ near −3.5 and a small ε₂.", "From 2.96 eV to 6.25 eV, ε₁ is negative for one polarisation and positive for another, and that is the widest of several such stretches. But to count as hyperbolic it has to be larger in size than ε₂ in both, and no such range is 0.05 eV wide. Within that stretch it comes nearest at 5.24 eV, where ε is −3.9 + 8.2i along a, 1.3 + 6.8i along b and 2.3 + 7.0i along c.", "The remaining notes are on the crystal's structure and ground state.", "The crystal lies 49 meV per atom above another structure of this formula, one built by analogy with a form of CaRh₃Sn₂, in space group P6mm."]}, "run_times": {"this_property": ["r²SCAN single point with independent-particle optics (12 atoms, 288 k-points, 144-point k-mesh for the optics, 215 bands, k·p interpolation between the k-points): 6.2 min on 4 vCPUs (Intel Xeon)."]}}